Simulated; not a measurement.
{"formula": "Ba4Sr", "space_group": "R-3m", "property": "plasma frequency and Fermi velocity", "method": {"name": "r²SCAN", "program": "The DFT code and BoltzTraP2 26.3.1", "known_error": "In our tests on 28 metals, its plasma frequencies missed the measured ones by 13% in the median and were mostly too high, most of all in the magnets Fe and FeSn, at 1.7 and 2.6 times the measured."}, "notes": ["BoltzTraP2 interpolated the bands from 3349 irreducible k-points. The sums over the Fermi surface are at 300 K, without spin–orbit coupling, averaged over magnetic domains. The plasma frequency is Drude's, unscreened. All electrons are taken to have one mean free path λ, which isn't calculated. Correlations that make electrons heavier are left out.", "These are the figures of the magnetic order that is given, and can change much with that order."], "caution": "The crystal's structure or ground state is in some doubt; see the notes after the results.", "values": {"plasma_frequency_eV": 1.84, "rms_fermi_velocity_1e5_m_per_s": 3.34, "resistivity_times_mean_free_path_1e-16_ohm_m2": 51.9, "lowest_plasma_frequency_eV": 1.78, "highest_plasma_frequency_eV": 1.95, "resistivity_times_mean_free_path_along_best_axis_1e-16_ohm_m2": 47.7, "resistivity_times_mean_free_path_along_worst_axis_1e-16_ohm_m2": 54.2}, "structure": {"cell": {"a": 7.183, "c": 21.975}, "sites": [["Ba", "6c", 0, 0, 0.1986], ["Ba", "6c", 0, 0, 0.3982], ["Sr", "3a", 0, 0, 0]], "relaxed_in": "r²SCAN", "starting_structure": "a calculated one from the Alexandria database"}, "ground_state": {"method": "r²SCAN", "program": "dft", "energy_above_hull_meV_per_atom": 1, "magnetic_order": "ferromagnetic", "kind_of_order_is_decided_in_this_method": false}, "notes_on_the_results": {"notes": ["The plasma frequency is 1.78 eV in the ab plane and 1.95 along c, with a root mean square of 1.84.", "The resistivity times λ is 54.2 × 10⁻¹⁶ Ω m² in the ab plane and 47.7 along c, with a harmonic mean of 51.9.", "The mean plasma frequency is 1.42 eV for the majority spin and 1.17 eV for the minority spin, which add in squares. In these sums the two spins have 0.46 and 0.30 states per eV and atom, with root-mean-square velocities of 3.30 and 3.39 × 10⁵ m/s. With one relaxation time, the current's spin polarisation is 19%, in favour of the majority spin.", "The remaining notes are on the crystal's structure and ground state.", "The magnetic order is undecided, since a rougher run with opposed spins, which are slight within the atomic spheres, ended near or below parallel spins and wasn't followed up. DFT often gives a metal weak moments that the real one lacks, so this one's may not be real.", "A distortion to a lower symmetry strains the crystal by up to 1.5%, which is averaged out in the structure that is given."]}, "run_times": {"this_property": ["r²SCAN single point with band energies, 11 runs (5 atoms, 288 k-points, spin-polarised): from 39 s (bands at 185 k-points) to 75 s (bands at 1,116 k-points) on 16 vCPUs (AMD EPYC), summing to 10 min.", "BoltzTraP2, band interpolation and Boltzmann transport, 4 runs (5 atoms): from 3 s (15 bands, 72 irreducible k-points) to 8 s (16 bands, 1,307 irreducible k-points) on 4 vCPUs (AMD EPYC), summing to 19 s.", "BoltzTraP2, band interpolation and Boltzmann transport (5 atoms, 17 bands, 3,349 irreducible k-points): 30 s on 32 vCPUs (Intel Xeon).", "Together these used 3.1 vCPU-hours."]}}